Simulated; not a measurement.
{"formula": "Ag2InAlTe4", "space_group": "I-4", "property": "band gap's change with temperature", "method": {"name": "the non-adiabatic theory of Allen, Heine and Cardona, with r²SCAN's electrons and harmonic phonons from displaced atoms in a supercell, and a learned potential's thermal expansion", "program": "VASP 6.6.1, with our DFT code for the Born charges, the electronic permittivity and the expansion's effect on the gap; UPET 0.3.1 for the learned potentials; phonopy 4.13.0 to test the phonons; and our own scripts for the force constants, the longest polar waves, Fröhlich's estimate and the expansion", "known_error": "In our tests on tetrahedral group IV, III–V and II–VI semiconductors, 12 slopes near 300 K were typically 12% off measurement, mostly too gentle, and 15 zero-point shifts 40% off (most against the values in Miglio et al., arXiv:2011.12765), mostly too large in size, but other crystals may err far more: in LiH the method missed nearly all of the gap's measured fall from 0 to 300 K."}, "notes": ["Each shift, and each change of the cell, is from the static crystal, whose atoms are at rest. A band edge's shift is positive upward in energy. The edges' wave vectors are the ground state's, and a real or warm crystal may order its valleys otherwise. Excitons, spin–orbit coupling and the phonons' anharmonicity are left out.", "The thermal expansion is by the quasi-harmonic approximation to first order, in the learned potential PET-OMAD, on a structure that the potential relaxed and DFT didn't. Its strains are put on the cell that is given, and DFT gives their effect on the gap.", "Such potentials' expansions are typically 10 to 20% off measurement, and sometimes far more, and they often err on which axis expands more.", "The phonons were calculated in one supercell, of 64 atoms and with one wave vector for its electrons, and interpolated to a mesh of 16×16×16, with a correction for longer polar waves.", "The interpolation has the atoms' dipoles but not their quadrupoles, which overstates the piezoelectric coupling to sound, and can steepen the gap's fall by a few hundredths of a meV/K.", "With Te, spin–orbit coupling can change an edge and its shift.", "The vibrations are calculated without rVV10, in the cell that was relaxed with it.", "The real gap of some compounds of Ag widens with warming. If this is such a crystal, even the slope's sign may be wrong. After our tests, and with our DFT code, this method gave PbTe +0.03 meV/K in all and −0.08 at a fixed lattice, against a measured +0.3 to +0.5 (quoted in arXiv:1809.02643).", "Fröhlich's binding, αħω, is what the field of the polar phonons alone would give a carrier at its band edge, and is only for comparison. Its mass is the square of the mean of √m over directions and over the edge's bands, a polar phonon's energy from the edge.", "The gap at 300 K is the ground state's gap without spin–orbit coupling plus the shift, so it has that gap's error.", "The remaining notes are on the crystal's structure and ground state.", "r²SCAN+rVV10 puts Cu's and Ag's filled d levels too high, so such a compound's gap is typically 0.6 to 1.1 eV too narrow, and can close.", "With spin–orbit coupling a gap in r²SCAN+rVV10 is usually too narrow, so it needn't be nearer the real one than the gap without."], "caution": "Some of these results are doubtful; see the notes after them.", "values": {"slope_at_300_K_meV_per_K": -0.23, "zero_point_shift_meV": -41, "shift_at_300_K_meV": -88, "change_from_0_to_300_K_meV": -47, "band_gap_at_300_K_in_r²SCAN+rVV10_eV": 1.01, "by_vibrations_at_a_fixed_lattice": {"slope_at_300_K_meV_per_K": -0.18, "zero_point_shift_meV": -29, "shift_at_300_K_meV": -67}, "by_thermal_expansion": {"slope_at_300_K_meV_per_K": -0.06, "zero_point_shift_meV": -12, "shift_at_300_K_meV": -21}, "valence_edge_at_a_fixed_lattice": {"at": "Γ", "slope_at_300_K_meV_per_K": 0.0, "zero_point_shift_meV": 13, "shift_at_300_K_meV": 7}, "conduction_edge_at_a_fixed_lattice": {"at": "Γ", "slope_at_300_K_meV_per_K": -0.18, "zero_point_shift_meV": -16, "shift_at_300_K_meV": -61}, "frohlich_coupling": {"hole": 0.39, "electron": 0.2}, "frohlich_binding_meV": {"hole": 9, "electron": 5}, "frohlich_mass_m_e": {"hole": 0.44, "electron": 0.11}, "mean_electronic_permittivity": 8.5, "mean_static_permittivity": 10.7, "mean_polar_phonon_meV": 23, "mean_phonon_meV": 15, "rms_displacement_along_one_axis_pm": {"Al": {"0 K": 5.5, "300 K": 12.2}, "Ag": {"0 K": 5.4, "300 K": 18.1}, "In": {"0 K": 4.4, "300 K": 13.1}, "Te": {"0 K": 4.2, "300 K": 13.0}}, "volume_change_in_a_learned_potential_percent": {"0 K": 0.33, "300 K": 0.49}, "axes_change_at_300_K_in_a_learned_potential_percent": {"a": 0.64, "c": -0.78}}, "structure": {"cell": {"a": 6.407, "c": 12.401}, "sites": [["Ag", "2a", 0, 0, 0], ["Ag", "2c", 0, 0.5, 0.25], ["In", "2b", 0, 0, 0.5], ["Al", "2d", 0, 0.5, 0.75], ["Te", "8g", 0.2374, 0.2584, 0.8693]], "relaxed_in": "r²SCAN+rVV10", "starting_structure": "a calculated one, made by putting other elements into a structure from the Materials Project or the Crystallography Open Database and relaxing it with the learned potential PET-OMat"}, "ground_state": {"method": "r²SCAN+rVV10", "program": "our DFT code", "energy_above_hull_meV_per_atom": 0, "band_gap_eV": 1.09, "band_gap_with_spin_orbit_eV": 0.91, "magnetic_order": "none"}, "notes_on_the_results": {"notes": ["A second learned potential, PET-MAD, gives its own expansion, likewise of a structure that it relaxed, which moves the gap by −11 meV at 0 K and −24 meV at 300 K, with a slope of −0.066 meV/K.", "Halving that mesh moves the shifts at 0 and 300 K by 6 and 0 meV, and the slope by 0.02 meV/K.", "Ag moves so far that anharmonicity, which is left out, probably matters at 300 K.", "In VASP's runs for the vibrations, the gap between the wave vectors of the ground state's edges is 1.10 eV before any shift."]}, "run_times": {"this_property": ["Our DFT code, r²SCAN single point (8 atoms, 5×5×5 k-mesh): 12 s on 4 vCPUs (AMD EPYC).", "Our DFT code, r²SCAN DFPT permittivity and Born charges with their ground state (8 atoms, 5×5×5 k-mesh, 7×7×7 k-mesh for the density and further k-points of its own for the field's response): 92 s on 16 vCPUs (AMD EPYC).", "The learned potential PET-OMAD, relaxation, and quasi-harmonic phonons in supercells (8-atom unit cell): 2.2 min on 4 vCPUs (AMD EPYC).", "Our DFT code, r²SCAN+rVV10 single point, 7 runs (8 atoms, 144 k-points): 14 to 15 s each on 4 vCPUs (AMD EPYC), summing to 1.7 min.", "Our DFT code, r²SCAN+rVV10 single point with band energies, 7 runs (8 atoms, bands at 37 k-points): from 15 s to 18 s (both of those: 36 k-points) on 4 vCPUs (AMD EPYC), summing to 1.9 min.", "The learned potential PET-MAD, relaxation, and quasi-harmonic phonons in supercells (8-atom unit cell): 3.2 min on 4 vCPUs (AMD EPYC)."]}}